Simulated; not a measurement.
{"formula": "Ag3O4", "space_group": "P2_1/c", "property": "orbital make-up of the electronic states", "method": {"name": "r²SCAN, with Löwdin's projections of the states", "program": "our DFT code", "known_error": "In our tests on 61 crystals, our DFT code and VASP agreed within 0.05 eV on a centre and 1 point on a share nine times in ten, but another choice of orbitals often changes a share by 10 to 60% of itself, and typically moves a centre by 0.1 eV, or by 0.3 for an early metal's d and 0.7 for a metal's p."}, "notes": ["Our DFT code projects the states on free atoms' orbitals, made orthogonal by Löwdin's method, and our own script averages over energy, so counts and shares are approximate.", "A shell's centre is the mean energy of the middle 80% of its filled states, over all its element's atoms, and its marks are the means around their 10% and 90% points. Its count includes its share of the bonds, so a formally empty shell has one too.", "What a shell has below the lowest energy that is counted, as in the 2s bands of N, O and F, is left out, so its count can be short.", "Energies are from the Fermi level, and states are counted down to −12 eV. A shell may have gaps between its marks, so its centre is a mean and needn't be a level. Weight in a distant band can pull a mark far out, and the centre too.", "Densities of states are of both spins, and are converged to about 5%, except beside narrow peaks and in dips. Those at the Fermi level are averaged over about 0.1 eV, so beside a steep edge they take in its tail.", "The rest of the states lies in shells that aren't named, such as most elements' outer s, or in no orbital, as between the atoms. Most metals' empty p shells aren't projected on, so their neighbours' counts and shares take in part of that weight.", "The remaining notes are on the crystal's structure and ground state.", "Without a U, r²SCAN can turn an insulating oxide or halide with moments into a metal.", "r²SCAN can give a metal moments that are too large, or that the real one lacks, and can choose the wrong order."], "caution": "The crystal's structure or ground state is in some doubt; see the notes after the results.", "values": {"filled_shells": {"Ag 4d": {"electrons_per_atom": 9.2, "centre_eV": -4.49, "lower_mark_eV": -6.7, "upper_mark_eV": -2.2}, "O 2p": {"electrons_per_atom": 4.9, "centre_eV": -3.8, "lower_mark_eV": -6.8, "upper_mark_eV": -1.5}}, "states_at_the_fermi_level_per_eV_per_atom": 0.38, "mean_states_per_eV_per_atom_in_ranges_from_the_fermi_level": {"−1.5 to 0 eV": 0.28, "−0.3 to 0 eV": 0.37, "0 to 0.3 eV": 0.48, "0 to 1.5 eV": 0.48}, "shares_at_the_fermi_level_percent": {"O 2p": 56, "Ag 4d": 39, "the rest": 5}, "states_at_the_fermi_level_per_eV_per_atom_of_its_element": {"Ag 4d": 0.34, "O 2p": 0.37}}, "structure": {"cell": {"a": 3.629, "b": 9.211, "c": 5.679, "beta": 105.58}, "sites": [["Ag", "2a", 0, 0, 0], ["Ag", "4e", 0.2857, 0.1411, 0.5489], ["O", "4e", 0.0472, 0.19, 0.8291], ["O", "4e", 0.476, 0.0466, 0.2732]], "relaxed_in": "r²SCAN", "starting_structure": "a measured one from the Crystallography Open Database"}, "ground_state": {"method": "r²SCAN", "program": "our DFT code", "energy_above_hull_meV_per_atom": 45, "magnetic_order": "ferromagnetic", "kind_of_order_is_decided_in_this_method": false}, "notes_on_the_results": {"notes": ["Within 1.5 eV of the Fermi level the density of states, per eV and atom and averaged over about 0.1 eV, is highest (1.15) at the lower end of that range. Within 1.5 eV of the Fermi level it is lowest (0.008) at −0.85 eV.", "The remaining notes are on the crystal's structure and ground state.", "The magnetic order is undecided, since the lowest states are too close to rank with confidence."]}, "run_times": {"this_property": ["Our DFT code, r²SCAN single point with density of states (14 atoms, 280 k-points, 1,596-point k-mesh for the density of states, spin-polarised): 1.8 min on 16 vCPUs (Intel Xeon)."]}}